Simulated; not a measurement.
{"formula": "Mn3Al10", "space_group": "P6_3/mmc", "property": "dilute substitutional solute", "of": {"solute": "Sn"}, "method": {"name": "r²SCAN supercell, relaxed in a fixed cell and corrected for its strain", "program": "dft", "known_error": "In pure non-magnetic metals, plain r²SCAN missed 22 measured heats of solution by 0.13 eV on average and up to 0.5, 32 changes of volume by 0.6 Å³ and up to 3.8, with transition metals' the worst, and 18 bindings with a vacancy by 0.07 eV and up to 0.2, and all three heats at saturation were 0.3 to 0.7 eV too high; no compound was checked; no magnet was checked in this functional."}, "notes": ["One atom of Sn took the place of one of Al or Mn in an antiferromagnetic supercell of 78 atoms that repeats every 10.9 Å, and the atoms were relaxed in the fixed cell. Each of four unlike sites was calculated.", "An element's sites are numbered in the order in which the structure lists them.", "The remaining notes are on the crystal's structure and ground state.", "r²SCAN can give a metal moments that are too large, or that the real one lacks, and can choose the wrong order."], "structure": {"cell": {"a": 7.517, "c": 7.864}, "sites": [["Mn", "6h", 0.1173, 0.2346, 0.25], ["Al", "2a", 0, 0, 0], ["Al", "6h", 0.4574, 0.9148, 0.25], ["Al", "12k", 0.2041, 0.4082, 0.5632]], "relaxed_in": "r²SCAN", "starting_structure": "a calculated one from the Materials Project"}, "values": {"replaces": "Al", "site": ["Al", "12k", 0.2041, 0.4082, 0.5632], "heat_of_solution_from_its_element_eV": 0.79, "chemical_potential_of_the_replaced_atom_for_that_heat_from_its_element_eV": -0.1, "heat_of_solution_at_saturation_eV": 0.79, "change_of_volume_Å3_per_solute_atom": 7.7}, "ground_state": {"method": "r²SCAN", "program": "dft", "energy_above_hull_meV_per_atom": 0, "magnetic_order": "antiferromagnetic"}, "notes_on_the_results": {"notes": ["Its heat of solution on Al3 is 0.79 eV, counted from grey Sn (space group Fd-3m). That is for the growth of the host that favours the solute most, with a chemical potential, counted from the element at 0 K, of −0.10 eV for Al, in equilibrium with solid Mn₃Al₅ from Alexandria. The heat would be 0.95 eV on Al2, 1.89 eV on Al1 and 2.61 eV on Mn, in the growth that favours each. So those differences needn't be site preferences. The Sn prefers the site of Al3 to that of Mn by 2.16 eV where the host is grown poorest in Al, and the site of Al3 to that of Mn by 1.72 eV where it is poorest in Mn. None of the compounds of Sn that were calculated would form first in that growth, so the heat at saturation is the same. The higher the heat at saturation, the less dissolves. r²SCAN puts grey tin about 0.1 eV too low beside the metal, which raises a heat that is counted from it.", "With the Sn on Al3, relaxing moves the nearest atoms: 10 Al by 0.07 Å outwards on average; 3 Mn by 0.01 Å outwards. The Sn ends 0.12 Å off the site, and as nearest neighbours has 3 Mn at 2.78 to 2.83 Å and 10 Al at 2.85 to 3.04 Å. By the cell's stress and the host's bulk modulus, each atom of Sn would swell the crystal by 7.7 Å³, or 52% of a mean atom's volume. For the fixed cell's strain, 0.01 eV has been taken off its energy there. The Sn has next to no moment.", "On Al2 the Sn would change the volume by +8.9 Å³, and has 2 Mn at 2.51 Å and 6 Al at 2.86 to 2.91 Å. On Al1 it would change the volume by +10.8 Å³, and has 6 Mn at 2.55 Å and 6 Al at 2.81 Å. On Mn it would change the volume by +17.4 Å³, and has 10 Al at 2.58 to 2.92 Å and 2 Mn at 2.68 Å.", "No site between the atoms was calculated. Each cell was relaxed again after the Sn had been pushed 0.3 Å off its place, so that no symmetry could hold it. That gained no more than 0.02 eV. A lower form may still have been missed. Zero-point motion and the entropy of vibrations are left out."]}, "run_times": {"this_property": ["Choice of a supercell: 2 s on 16 vCPUs (AMD EPYC).", "r²SCAN single point (26 atoms, 525 k-points, spin-polarised): 10 s on one H100 GPU.", "r²SCAN single point, 6 runs (spin-polarised): from 2.6 min (26 atoms, 525 k-points) to 10 min (78 atoms, 175 k-points) on 16 vCPUs, summing to 30 min.", "r²SCAN relaxation in a fixed cell, 12 runs (78 atoms, 3×3×3 k-mesh, spin-polarised): from 71 s (4 steps) to 3.0 min (5 steps) on 16 vCPUs (AMD EPYC), summing to 25 min.", "Together these used 15 vCPU-hours and 10 s of an H100.", "Its runs, timed or not, include those on the perfect crystal, but not any shared ones behind its elements' energies and its competing phases."]}}